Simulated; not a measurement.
{"subject": "Diffusion of one Co adatom on Ta(110) with Sb in a quarter of its top layer", "series": ["Adatoms on Ta(110) with Sb in a quarter of its top layer, in which the adatom changes", "Co adatoms on Ta(110), with a solute in a quarter of its top layer, in which the solute changes"], "substrate": "The cell has Ta₆₀Sb₄ and one adatom, in 11.41 × 11.41 Å at 109°, and is 22.5 Å high. It was cut from the bcc crystal (a = 3.294 Å in r²SCAN+rVV10), with close-packed rows along x, and its lowest 32 atoms are held. The added element's arrangement is a chosen model, p(2×2), and wasn't compared with others, such as mixed, clustered or misfitted ones. The clean slab was relaxed in each semilocal method, also from one random shake, which found nothing lower by over 0.02 eV. The lowest site's slab was also relaxed without its adatom. That found nothing lower in PBEsol. It ended under that clean slab, by 0.07 eV in r²SCAN+rVV10 (with atoms moved by up to 0.6 Å) and 0.13 eV in RPBE (with atoms moved by up to 0.7 Å). So there adsorption energies count from that reconstructed layer, which this cell's size may select, and whose arrangement the site may or may not share. The clean surface's other values, the changes from it and the names of places are of the first structure. No other reconstruction was tried, whatever the real face does.", "method": {"r²SCAN+rVV10": "Plane-wave PAW in the DFT code, with a cutoff of 510 eV (the middle of a smooth one), 3 × 3 k-points centred on Γ, Gaussian smearing of 0.15 eV extrapolated to zero, and a dipole correction. Spin is collinear, with a free moment. Each site and saddle is converged to 0.03 eV/Å on DFT's own forces, and each saddle's DFT curvature along its path is negative or nearly zero, unless a doubt says otherwise. Forces had an SCF tolerance of 1e-6 eV an atom, which is looser than the default. Each energy had the default, and the program's search for lower electronic states.", "PBEsol": "Converged in the same way at its own lattice constant (-0.4%), with a cutoff of 420 eV. r²SCAN+rVV10's points didn't give its barriers, so it had a search of its own, from those paths.", "RPBE": "Converged in the same way at its own lattice constant (+1.4%), with a cutoff of 420 eV. It had a search of its own, from r²SCAN+rVV10's paths. Its search took in a site that another search had found, and that proved lower in this method.", "search": "The learned potential PET-OMat-S v1.0.0, corrected to this case's 49 r²SCAN+rVV10 points, proposed the structures. From 13 unlike places it found 4 sites and traced 10 paths between sites, and 6 exchanges with one surface atom, of which DFT followed the lowest if it came within about 0.6 eV of the hops. Every energy here is DFT's, but which sites a saddle joins, and the stability of each point in other directions, rest on that corrected potential.", "left_out": "The energies have no zero-point or thermal part, and no spin–orbit coupling. The cell is neutral, and the surface has no defects but those named."}, "known_errors": ["No measurement on a strained, capped, alloyed or partly covered metal was compared. Against 87 measured barriers on flat faces, mostly of metals, r²SCAN+rVV10's median error is 26% (0.08 eV), more often too high than too low, which misses our mark of 20%. Between cases that share an adatom or a substrate and differ by over 0.1 eV, it has the right order in 169 of 186 pairs, with a mean error of 47% of the mean difference. The measurements have errors too, and those of different laboratories sometimes differ severalfold. On the 67 that all three have, the median errors are 25% in r²SCAN+rVV10, 26% in PBEsol and 19% in RPBE.", "Against 26 measured adsorption energies of metal atoms, nearly all on metals, r²SCAN+rVV10's median error is 26% (0.53 eV; always guessing the measured median gives 15%), and it binds too strongly in 21. That misses our mark of 10%.", "A harder search from other starts, begun on another potential, was made for 24 random cases of this sort. It changed none of 31 barriers by over 0.03 eV, and 2 more had a value in only one of the searches. Rearranged structures are only met by chance, and it met one over 0.1 eV below the usual search's lowest in 1 of those cases. In one its lowest site was 1.6 eV (20%) higher.", "In 15 random cases on flat metals, two more layers with a finer k-mesh and more vacuum changed barriers by a mean of 0.01 eV (2% of their mean size) and at most 0.03 eV, and adsorption energies by a mean of 0.04 eV (1% or less of their mean size) and at most 0.14 eV. In 1 case the larger cell gave no barrier. In one more the two cells' lowest sites were unlike structures, 2.8 eV apart.", "In 11 random cases on flat metals, a wider cell changed barriers by a mean of 0.01 eV (3% of their mean size) and at most 0.07 eV, and adsorption energies by a mean of 0.04 eV (1% of their mean size) and at most 0.11 eV. In one more the two cells' lowest sites were unlike structures, 1.1 eV apart."], "meanings": "An adsorption energy is from the clean slab and the free atom, and is negative where the atom binds. A barrier for hopping is the highest saddle on the lowest route that was found from the adatom's lowest site to a copy of it, less that site's energy. A structure counts as rearranged, and not as a site, if an atom of the slab has left its place, or if the adatom lies over 2 Å below where it would touch the slab from above (by covalent radii). In an exchange the adatom takes a surface atom's place, and that atom becomes the adatom. Its barrier also counts from the lowest site.", "doubts": ["Some of these results are doubtful; see the notes after them."], "energies_eV": {"barrier for hopping, in the easiest direction": {"r²SCAN+rVV10": 0.79, "PBEsol": 0.927, "RPBE": 0.817}, "barrier for exchange with a surface atom": {"r²SCAN+rVV10": 0.375, "PBEsol": 0.247, "RPBE": 0.204}, "adsorption energy": {"r²SCAN+rVV10": -4.084, "PBEsol": -5.159, "RPBE": -3.898}, "energy after an exchange, from the adatom's lowest site": {"r²SCAN+rVV10": -1.279}, "adsorption energy in the rearranged structure": {"r²SCAN+rVV10": -5.364}}, "agreement_between_methods": ["The barrier for hopping spans 0.137 eV among these 3 methods, or 16% of their mean size.", "The adsorption energy spans 1.261 eV among these 3 methods, or 29% of their mean size.", "Of the easiest hop and exchange, exchange is lower in r²SCAN+rVV10, PBEsol and RPBE.", "They agree on the sign of each energy that more than one of them gives."], "rates_per_second": {"about": "At 25, 100, 250 and 400 °C, for crossing one copy of that saddle from the site that its barrier counts from, by transition-state theory with no tunnelling or recrossing. Every method takes r²SCAN+rVV10's prefactors, which treat the adatom alone, on a held slab, as a quantum harmonic oscillator. The prefactors haven't been checked against measurements, and an error of 0.1 eV in a barrier changes a rate 49-fold at 25 °C and 5.6-fold at 400 °C.", "hopping, in the easiest direction": {"prefactor": "4.9e12, 4.8e12, 4.8e12, 4.8e12 (from vibrations of 3.9, 5.1 and 5.7 THz at the site, and 4.4 and 5.4 THz across the saddle)", "r²SCAN+rVV10": "2.2e-1, 1.0e2, 1.2e5, 5.8e6", "PBEsol": "1.0e-3, 1.5e0, 5.6e3, 5.5e5", "RPBE": "7.5e-2, 4.5e1, 6.4e4, 3.6e6", "fastest_over_slowest": "2.1e2, 71, 21, 11"}, "exchange with a surface atom": {"prefactor": "4.9e12, 4.8e12, 4.8e12, 4.8e12 (assumed to be that for hopping in the easiest direction, so these rates may be tenfold off or more)", "r²SCAN+rVV10": "2.2e6, 4.2e7, 1.2e9, 7.4e9", "PBEsol": "3.3e8, 2.2e9, 2.0e10, 6.7e10", "RPBE": "1.7e9, 8.5e9, 5.2e10, 1.4e11", "fastest_over_slowest": "7.8e2, 2.0e2, 44, 19"}}, "routes_in_r²SCAN+rVV10": {"barrier for hopping, in the easiest direction": "Routes of this height span the whole plane. On the corrected potential one of them has 4 moves, of 0.4, 2.6, 0.1 and 2.8 Å, and advances by (-5.7, 0.0) Å. A move of under 0.3 Å is the surface's own rearrangement, such as a dimer's flip.", "barrier for exchange with a surface atom": "On the corrected potential the Sb atom that is pushed out ends 2.8 Å from where the adatom was."}, "sites_and_saddles_in_r²SCAN+rVV10": {"lowest site": {"nearest_neighbours_A": "1 Ta at 2.35, 1 Ta at 2.46, 1 Ta at 2.52", "height_over_the_clean_slab's_outermost_atom_A": 0.83, "most_displaced_atom_of_the_slab": "Sb, by 1.07 Å, with its neighbours 1 Ta at 2.78, 2 Ta at 2.82, 1 Ta at 2.92, 1 Ta at 2.98, 1 Ta at 3.20 Å", "adatom's_Bader_charge_e": -0.6, "adatom's_Hirshfeld_moment_muB": 1.37, "cell's_moment_muB": 1.21, "atoms_around_the_adatom_A": "Co 0.00 0.00 0.00; Ta -1.49 -1.29 -1.28; Ta 1.29 1.71 -1.21; Ta -1.54 1.62 -1.15; Sb 2.10 -1.12 -0.96; Ta 0.21 0.10 -3.33; Ta 0.24 -3.74 -1.16"}, "saddle of the hop": {"energy_over_the_lowest_site_eV": 0.79, "nearest_neighbours_A": "1 Ta at 2.34, 1 Sb at 2.51, 1 Ta at 2.67", "height_over_the_clean_slab's_outermost_atom_A": 1.22, "most_displaced_atom_of_the_slab": "Sb, by 1.06 Å, with its neighbours 1 Ta at 2.78, 1 Ta at 2.80, 1 Ta at 2.84, 1 Ta at 2.94, 1 Ta at 3.02, 1 Ta at 3.17 Å", "adatom's_Bader_charge_e": -0.33, "adatom's_Hirshfeld_moment_muB": 1.7, "cell's_moment_muB": 1.49, "change_in_the_work_function_eV": 0.0, "adatom's_rough_share_of_the_motion_along_the_path": 0.88, "atoms_around_the_adatom_A": "Co 0.00 0.00 0.00; Ta -1.65 0.28 -1.64; Sb 2.06 0.27 -1.41; Ta 0.05 -2.18 -1.54; Ta 1.00 2.93 -1.58; Ta -1.82 3.05 -1.56; Ta 0.02 1.52 -3.79; Ta 2.87 -2.48 -1.61; Sb -4.05 -0.62 -0.55; Ta 1.00 -1.17 -3.89"}, "saddle of the exchange": {"energy_over_the_lowest_site_eV": 0.375, "nearest_neighbours_A": "1 Ta at 2.24, 1 Ta at 2.35, 1 Sb at 2.41, 1 Ta at 2.65, 1 Ta at 2.67", "height_over_the_clean_slab's_outermost_atom_A": 0.13, "most_displaced_atom_of_the_slab": "Sb, by 1.27 Å, with its neighbours 1 Ta at 2.75, 1 Ta at 2.80, 1 Ta at 2.81, 1 Ta at 3.00, 1 Ta at 3.11, 1 Ta at 3.29 Å", "adatom's_Bader_charge_e": -0.86, "adatom's_Hirshfeld_moment_muB": 0.65, "cell's_moment_muB": 0.62, "adatom's_rough_share_of_the_motion_along_the_path": 0.73, "atoms_around_the_adatom_A": "Co 0.00 0.00 0.00; Ta 0.27 2.14 -0.61; Ta -1.50 -1.75 -0.48; Sb 1.47 -1.89 0.29; Ta -0.38 -0.11 -2.62; Ta -2.39 1.07 -0.52; Ta 3.02 0.99 -0.50; Ta 2.46 -0.23 -2.79; Ta 0.63 -2.81 -2.69; Ta -1.31 2.53 -2.81; Ta 1.67 2.49 -2.83"}, "end of the exchange": {"energy_over_the_lowest_site_eV": -1.279, "nearest_neighbours_A": "1 Ta at 2.54, 1 Sb at 2.54, 2 Ta at 2.58, 1 Ta at 2.61, 2 Ta at 2.84", "height_over_the_clean_slab's_outermost_atom_A": -0.65, "most_displaced_atom_of_the_slab": "Sb, by 1.94 Å, with its neighbours 1 Co at 2.54, 1 Ta at 2.82, 2 Ta at 2.94 Å", "place": "in the place of the atom that it pushed out", "adatom's_Bader_charge_e": -0.85, "adatom's_Hirshfeld_moment_muB": 1.31, "cell's_moment_muB": 1.36, "atoms_around_the_adatom_A": "Co 0.00 0.00 0.00; Ta -0.91 -1.28 -1.99; Sb 0.76 1.08 2.17; Ta -2.57 0.06 0.24; Ta 0.91 -2.41 0.23; Ta 1.02 1.44 -1.93; Ta 2.82 0.15 0.29; Ta -0.80 2.71 0.29; Ta 1.98 -1.26 -2.00; Ta -1.85 1.45 -2.00; Ta -1.87 -2.64 0.31; Ta 2.02 2.86 0.38"}, "other site 1": {"energy_over_the_lowest_site_eV": 0.003, "nearest_neighbours_A": "1 Ta at 2.39, 1 Ta at 2.48, 1 Sb at 2.48, 1 Ta at 2.55", "height_over_the_clean_slab's_outermost_atom_A": 1.01, "most_displaced_atom_of_the_slab": "Sb, by 0.85 Å", "adatom's_Bader_charge_e": -0.56, "adatom's_Hirshfeld_moment_muB": 1.46, "cell's_moment_muB": 1.47, "atoms_around_the_adatom_A": "Co 0.00 0.00 0.00; Ta -1.06 -1.68 -1.34; Ta 1.75 -1.08 -1.38; Sb 0.86 2.11 -1.00; Ta -1.91 1.01 -1.35; Ta -0.07 0.05 -3.51"}}, "in_the_other_searches": {"PBEsol": {"lowest site": {"place": "a threefold site", "nearest_neighbours_A": "1 Ta at 2.36, 1 Ta at 2.39, 1 Ta at 2.42", "size_of_the_adatom's_moment_muB": 0.0}, "saddle of the easiest hop": {"nearest_neighbours_A": "1 Ta at 2.22, 1 Sb at 2.43, 1 Ta at 2.63", "size_of_the_adatom's_moment_muB": 0.71}}, "RPBE": {"lowest site": {"nearest_neighbours_A": "2 Ta at 2.41, 1 Ta at 2.47", "size_of_the_adatom's_moment_muB": 0.0}, "saddle of the easiest hop": {"nearest_neighbours_A": "1 Ta at 2.29, 1 Sb at 2.50, 1 Ta at 2.67", "size_of_the_adatom's_moment_muB": 1.1}}}, "clean_surface": {"work_function_eV": {"r²SCAN+rVV10": 4.25, "PBEsol": 4.26, "RPBE": 4.02}, "top_layer's_d_band_centre_from_the_Fermi_level_eV": {"r²SCAN+rVV10": {"Ta": 1.04}}}, "free_atom": {"moment_muB": {"r²SCAN+rVV10": 3.0, "PBEsol": 3.0, "RPBE": 3.0}}, "notes_on_the_results": {"doubts": ["The search met a structure in which the atom has gone beneath the surface, or displaced or reacted with its atoms, and which is 1.28 eV lower in r²SCAN+rVV10, 1.34 eV lower in PBEsol and 1.20 eV lower in RPBE. So any barriers are those of a metastable adatom. In r²SCAN+rVV10 that structure is the exchange's end.", "The methods give the adatom unlike spins at its lowest site, with 1.4 μB in r²SCAN+rVV10, 0.0 μB in PBEsol and 0.0 μB in RPBE."]}, "run_times": ["r²SCAN+rVV10 relaxation of a bulk metal in the DFT code (1 atoms): 12 s on 8 vCPUs (AMD EPYC).", "r²SCAN+rVV10 relaxation of a clean slab (64 atoms): 902 s on 16 vCPUs (AMD EPYC).", "search for sites and paths on the learned potential PET-OMat-S v1.0.0 (65 atoms): 522 s on 8 vCPUs (AMD EPYC).", "r²SCAN+rVV10 single points that steer the search in the DFT code, 15 runs (65 atoms): 408 to 2,190 s each on 16 vCPUs (AMD EPYC, AMD EPYC 9755, Intel Xeon).", "search for sites and paths on the learned potential PET-OMat-S v1.0.0, corrected to the DFT points so far, 7 runs (65 atoms): 307 to 2,085 s each on 8 vCPUs (AMD EPYC, Intel Xeon).", "r²SCAN+rVV10 points that settle a minimum, and its search for lower states, in the DFT code, 2 runs (65 atoms): 1,813 to 3,965 s each on 16 vCPUs (Intel Xeon).", "r²SCAN+rVV10 points that settle a saddle, and its search for lower states, in the DFT code, 3 runs (65 atoms): 98 to 130 s each on one H100.", "r²SCAN+rVV10 single points that steer the search in the DFT code (65 atoms): 42 s on one H100.", "search for sites and paths on the learned potential PET-OMat-S v1.0.0, corrected to the DFT points so far, 12 runs (65 atoms): 326 to 857 s each on 16 vCPUs (AMD EPYC, Intel Xeon).", "r²SCAN+rVV10 points that settle a minimum, and its search for lower states, in the DFT code, 2 runs (65 atoms): 61 to 77 s each on one H100.", "r²SCAN+rVV10 single point of a clean slab, with the search for lower states, in the DFT code (64 atoms): 1,968 s on 16 vCPUs (AMD EPYC).", "r²SCAN+rVV10 states of a free atom in the DFT code (1 atoms): 152 s on 8 vCPUs (AMD EPYC).", "r²SCAN+rVV10 single points for the adatom's vibrations in the DFT code (65 atoms): 3,051 s on 16 vCPUs (AMD EPYC 9755).", "r²SCAN+rVV10 single points for the adatom's vibrations in the DFT code (65 atoms): 77 s on one H100.", "PBEsol relaxation of a bulk metal in the DFT code (1 atoms): 8 s on 8 vCPUs (AMD EPYC).", "PBEsol relaxation of a clean slab, 2 runs (64 atoms): 44 to 1,138 s each on 16 vCPUs (AMD EPYC, Intel Xeon).", "PBEsol single point of a clean slab, with the search for lower states, in the DFT code (64 atoms): 528 s on 16 vCPUs (Intel Xeon).", "PBEsol states of a free atom in the DFT code (1 atoms): 26 s on 8 vCPUs (AMD EPYC).", "PBEsol points that settle a minimum, and its search for lower states, in the DFT code (65 atoms): 1,719 s on 16 vCPUs (Intel Xeon).", "PBEsol points that settle a saddle, and its search for lower states, in the DFT code, 3 runs (65 atoms): 49 to 51 s each on one H100.", "PBEsol points that settle a minimum, and its search for lower states, in the DFT code, 3 runs (65 atoms): 41 to 60 s each on one H100.", "PBEsol single points that steer the search in the DFT code, 9 runs (65 atoms): 15 to 28 s each on one H100.", "RPBE relaxation of a bulk metal in the DFT code (1 atoms): 9 s on 8 vCPUs (AMD EPYC).", "RPBE relaxation of a clean slab, 2 runs (64 atoms): 84 to 879 s each on 16 vCPUs (Intel Xeon).", "RPBE single point of a clean slab, with the search for lower states, in the DFT code (64 atoms): 532 s on 16 vCPUs (AMD EPYC).", "RPBE states of a free atom in the DFT code (1 atoms): 30 s on 8 vCPUs (AMD EPYC).", "RPBE points that settle a minimum, and its search for lower states, in the DFT code (65 atoms): 665 s on 16 vCPUs (AMD EPYC).", "RPBE points that settle a saddle, and its search for lower states, in the DFT code, 7 runs (65 atoms): 52 to 83 s each on one H100.", "RPBE points that settle a minimum, and its search for lower states, in the DFT code, 5 runs (65 atoms): 55 to 72 s each on one H100.", "RPBE single points that steer the search in the DFT code, 10 runs (65 atoms): 21 to 26 s each on one H100.", "r²SCAN+rVV10 relaxation of a clean slab (64 atoms): 23 s on one H100.", "r²SCAN+rVV10 single point of a clean slab, with the search for lower states, in the DFT code (64 atoms): 76 s on one H100.", "PBEsol relaxation of a clean slab (64 atoms): 18 s on one H100.", "PBEsol single point of a clean slab, with the search for lower states, in the DFT code (64 atoms): 29 s on one H100.", "RPBE relaxation of a clean slab (64 atoms): 15 s on one H100.", "RPBE single point of a clean slab, with the search for lower states, in the DFT code (64 atoms): 27 s on one H100."]}